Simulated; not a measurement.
{"formula": "NaMnVCl6", "space_group": "P-31c", "property": "magnetic ground state among collinear orders", "method": {"name": "r²SCAN+U (U = 1.7 eV on Mn and 1 eV on V)", "program": "dft", "known_error": "On oxides and halides with a U in our tests, it told rightly whether a magnet has a net moment or is an antiferromagnet in 158 of 184, missed measured ordered moments by 0.3 μB on average, and gave an order to 10 of 11 that really have none. Its competing phases and elements may have used any of our builds. Put on one zero, their energies agreed within 0.13 meV per atom in nine of ten, but about one magnetic run in fifty ended in another state."}, "notes": ["The moments are spins alone, and a site's is that within a sphere whose radius is about 0.4 of its atom's shortest bond.", "In our tests on five chlorides and bromides, the gap in r²SCAN with a U was up to 1.5 eV too narrow."], "caution": "Some of these results are doubtful; see the notes after them.", "structure": {"cell": {"a": 6.378, "c": 12.108}, "sites": [["Na", "2b", 0, 0, 0], ["Mn", "2c", "1/3", "2/3", 0.25], ["V", "2d", "2/3", "1/3", 0.25], ["Cl", "12i", 0.0167, 0.366, 0.6367]], "relaxed_in": "r²SCAN+U (U = 1.7 eV on Mn and 1 eV on V)", "starting_structure": "a calculated one from the Alexandria database"}, "values": {"magnetic_order": "ferromagnetic", "kind_of_order_is_decided_in_this_method": false, "net_moment_μB_per_formula_unit": 7.0, "magnetisation_T": 0.38, "site_moments_μB": {"Mn": 4.5, "V": 1.77}, "list_of_orders": [{"order": "parallel spins", "energy_meV_per_magnetic_atom": 0}, {"order": "spins opposed in none of the Mn–V pairs at 3.68 Å and half at 6.05 Å", "energy_meV_per_magnetic_atom": 0.2}, {"order": "spins opposed in none of the Mn–V pairs at 3.68 Å and all at 6.05 Å", "energy_meV_per_magnetic_atom": 0.4}, {"order": "spins opposed in 1/3 of the Mn–V pairs at 3.68 Å and all at 6.05 Å", "energy_meV_per_magnetic_atom": 1.7}, {"order": "spins opposed in all of the Mn–V pairs at 3.68 Å and none at 6.05 Å", "energy_meV_per_magnetic_atom": 5.1}, {"order": "Mn opposed to V (spins opposed in all of the Mn–V pairs at 3.68 Å and all at 6.05 Å)", "energy_meV_per_magnetic_atom": 5.2}]}, "ground_state": {"method": "r²SCAN+U", "program": "dft", "energy_above_hull_meV_per_atom": 0}, "notes_on_the_results": {"notes": ["By their coarse meshes of k-points, the list's energies can be several meV off.", "The magnetic order is undecided, since the lowest states are too close to rank with confidence. One of them has opposed spins and no net moment, and the values are for another.", "This is the lowest state found from 15 collinear starts. The list's distances and energies, per Mn or V atom, are from rougher runs with fewer k-points, on the structure relaxed from parallel spins. The gap depends on the order: in r²SCAN+U and on the same k-points, another state, with opposed spins and no net moment, has a gap that is 0.09 eV wider. In the rougher runs, an opposed order at +1.7 meV per Mn or V atom has a gap in r²SCAN+U that is 0.22 eV wider than parallel spins'. The list leaves out further states, from +1.7 up.", "The electrons with a U may settle in several states, and this is the lowest that a search found in this cell."]}}